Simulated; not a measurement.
{"formula": "Li5AtCl4", "space_group": "P3m1", "property": "effective masses", "method": {"name": "r²SCAN without spin–orbit coupling or phonons, as the bare bands' conductivity masses, averaged over each edge's carriers at 300 K", "program": "The DFT code and BoltzTraP2 26.3.1", "known_error": "Without spin–orbit coupling, masses in compounds of Tl, Pb, Bi, Po or At can be far off, and in our tests on two lead chalcogenides were about four times the measured ones or more."}, "notes": ["A carrier's mass is the harmonic mean over directions.", "The distance to the next band is the least at one k-point, among the states within 0.1 eV of the edge.", "Spin–orbit coupling on its heavy atoms can change the masses markedly.", "Spin–orbit coupling splits a degenerate valence top, and can make the holes' density-of-states mass lighter.", "Values are capped at 50 mₑ. A heavier mass is only rough, and the interpolation's noise can make it far too light.", "The remaining notes are on the crystal's structure and ground state.", "Nearly all the compounds of At from which the hull is built are copies of like elements' compounds, so a missing competing phase is likelier than usual.", "Spin–orbit coupling, left out unless a result names it, is strong in At. In our r²SCAN tests it raised four astatides' formation energies by 0.2 eV per At atom, lowered KAtF₄'s by as much, and narrowed the astatides' gaps by up to 0.9 eV.", "The gap in r²SCAN is typically 20 to 30% too narrow, by our tests.", "With spin–orbit coupling a gap in r²SCAN is usually too narrow, so it needn't be nearer the real one than the gap without."], "structure": {"cell": {"a": 4.096, "c": 32.189}, "sites": [["Li", "1a", 0, 0, 0], ["Li", "1a", 0, 0, 0.1836], ["Li", "1a", 0, 0, 0.3677], ["Li", "1a", 0, 0, 0.5518], ["Li", "1a", 0, 0, 0.7762], ["Li", "1b", "1/3", "2/3", 0.0915], ["Li", "1b", "1/3", "2/3", 0.2756], ["Li", "1b", "1/3", "2/3", 0.4598], ["Li", "1b", "1/3", "2/3", 0.6433], ["Li", "1b", "1/3", "2/3", 0.8671], ["At", "1a", 0, 0, 0.6852], ["At", "1a", 0, 0, 0.9089], ["Cl", "1a", 0, 0, 0.1099], ["Cl", "1a", 0, 0, 0.2941], ["Cl", "1a", 0, 0, 0.4782], ["Cl", "1b", "1/3", "2/3", 0.0179], ["Cl", "1b", "1/3", "2/3", 0.202], ["Cl", "1b", "1/3", "2/3", 0.3861], ["Cl", "1b", "1/3", "2/3", 0.5703], ["Cl", "1b", "1/3", "2/3", 0.7942]], "relaxed_in": "r²SCAN", "starting_structure": "a guess, made by putting other elements into another crystal's structure, with its cell estimated from like compounds, by learned potentials and a fit to DFT's volumes"}, "values": {"electron_mass_mₑ": 0.8, "electron_masses_by_direction_mₑ": {"in the ab plane": 0.54, "along c": 47}, "electron_density_of_states_mass_mₑ": 0.73, "effective_density_of_conduction_states_at_300_K_per_cm3": 1.6e+19, "conduction_bottom_at": "Γ", "distance_to_the_next_conduction_band_eV": 0.4, "hole_mass_mₑ": 0.98, "hole_masses_by_direction_mₑ": {"in the ab plane": 0.65, "along c": "over 50"}, "hole_density_of_states_mass_mₑ": 1.4, "effective_density_of_valence_states_at_300_K_per_cm3": 4.3e+19, "valence_top_at": "Γ", "distance_to_the_next_valence_band_eV": 0.0}, "ground_state": {"method": "r²SCAN", "program": "dft", "energy_above_hull_meV_per_atom": 39, "magnetic_order": "none"}, "notes_on_the_results": {"notes": ["Holes, whose edge lies at Γ: 0.65 mₑ in the ab plane and over 100000 along c, with a harmonic mean of 0.98. Their density-of-states mass, with all bands and valleys, is 1.43 mₑ. Two bands meet at the edge, to within 5 meV."]}, "run_times": {"this_property": ["r²SCAN single point with band energies, 6 runs (20 atoms, 36 k-points): from 8 s (bands at 19 k-points) to 2.4 min (bands at 320 k-points) on 16 vCPUs (Intel Xeon), summing to 6.2 min.", "r²SCAN single point with band energies (20 atoms, 36 k-points, bands at 1 k-point): 29 s on 4 vCPUs (Intel Xeon).", "BoltzTraP2, band interpolation and Boltzmann transport (20 atoms, 6 bands, 125 irreducible k-points): 7 s on 4 vCPUs (AMD EPYC).", "Together these used 1.7 vCPU-hours."]}}